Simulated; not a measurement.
{"formula": "Mg2Zr2Pd3", "space_group": "R3m", "property": "plasma frequency and Fermi velocity", "method": {"name": "r²SCAN", "program": "The DFT code and BoltzTraP2 26.3.1", "known_error": "In our tests on 28 metals, its plasma frequencies missed the measured ones by 13% in the median and were mostly too high, most of all in the magnets Fe and FeSn, at 1.7 and 2.6 times the measured."}, "notes": ["BoltzTraP2 interpolated the bands from 169 irreducible k-points. The sums over the Fermi surface are at 300 K, without spin–orbit coupling. The plasma frequency is Drude's, unscreened. All electrons are taken to have one mean free path λ, which isn't calculated. Correlations that make electrons heavier are left out."], "structure": {"cell": {"a": 4.556, "c": 22.16}, "sites": [["Mg", "3a", 0, 0, 0], ["Mg", "3a", 0, 0, 0.4959], ["Zr", "3a", 0, 0, 0.2445], ["Zr", "3a", 0, 0, 0.75], ["Pd", "3a", 0, 0, 0.3706], ["Pd", "3a", 0, 0, 0.6237], ["Pd", "3a", 0, 0, 0.874]], "relaxed_in": "r²SCAN", "starting_structure": "a calculated one from the Open Quantum Materials Database"}, "values": {"plasma_frequency_eV": 2.15, "rms_fermi_velocity_1e5_m_per_s": 2.91, "resistivity_times_mean_free_path_1e-16_ohm_m2": 33.5, "lowest_plasma_frequency_eV": 2.09, "highest_plasma_frequency_eV": 2.27, "resistivity_times_mean_free_path_along_best_axis_1e-16_ohm_m2": 31.4, "resistivity_times_mean_free_path_along_worst_axis_1e-16_ohm_m2": 34.6}, "ground_state": {"method": "r²SCAN", "program": "dft", "energy_above_hull_meV_per_atom": 78, "magnetic_order": "none"}, "notes_on_the_results": {"notes": ["The plasma frequency is 2.09 eV in the ab plane and 2.27 along c, with a root mean square of 2.15. On their own k-mesh, these sums have 0.40 states per eV and atom at the Fermi level.", "The resistivity times λ is 34.6 × 10⁻¹⁶ Ω m² in the ab plane and 31.4 along c, with a harmonic mean of 33.5."]}, "run_times": {"this_property": ["r²SCAN single point with band energies, 2 runs (7 atoms, 392 k-points): 16 s (bands at 58 k-points) and 26 s (bands at 169 k-points) on 4 vCPUs (AMD EPYC).", "r²SCAN single point with band energies (7 atoms, 392 k-points, bands at 320 k-points): 31 s on 16 vCPUs (AMD EPYC).", "BoltzTraP2, band interpolation and Boltzmann transport, 2 runs (7 atoms, 6 bands): 5 s (58 irreducible k-points) and 5 s (169 irreducible k-points) on 4 vCPUs (Intel Xeon).", "Together these used 12 vCPU-minutes."]}}